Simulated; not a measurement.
{"layers_of": "CO", "formula": "CO", "series": "Only the coverage changes.", "face": "W(110)", "about": "Part of a network of reactions for the thermal atomic layer deposition of W on itself. The slab was cut from the crystal at rev-vdW-DF2's lattice (a = 3.172 Å), and is 6.7 Å thick, with its lowest 50% of atoms held. In rev-vdW-DF2's tests of this slab with Cl, CO and an adatom, a finer k-mesh than the energies' moved an energy of adsorption by up to 0.04 eV (2.1%), a wider cell (where the site was the same) by 0.010 eV (0.5%), and more held layers by 0.02 eV (0.8%), where the percentages are of those energies' mean size.", "method": "Plane-wave PAW DFT in our DFT code. rev-vdW-DF2 made the structures and vibrations, from starts that learned potentials proposed, and r²SCAN+rVV10, optB88-vdW and RPBE are single points on those structures. optB88-vdW is close kin to rev-vdW-DF2, so their agreement shows little. RPBE has no dispersion, so it binds large fragments too weakly, to the slab and to each other. A star marks what is adsorbed. Energies are electronic, with no zero-point energy unless they say so. PET-MAD ran with D3 dispersion. The slab is W64, with its lowest 32 atoms held, in a cell of 1.14 nm² by 22.5 Å, with a dipole correction. Its k-mesh is 3×3 for structures and 3×3 for energies, which are extrapolated from a Gaussian smearing of 0.2 eV. Each energy had a search for lower electronic states. rev-vdW-DF2's also tested for a magnet, and the other methods have spin only where it found one. Each layer is the lowest that was found with every copy whole and touching the slab, and with no atom of the slab over about 1.8 Å from its site. It has to repeat with the cell, so an order that doesn't fit is missed. Copies may not come within bonding distance, of about 1.25 single bonds, except by metal, Si or B atoms, or as bare P. Nothing here tests a layer against breaking up, or against a compound of the film.", "known_errors": ["Against 9 binding energies of H, O and small molecules on Ru, Rh and Ir, derived from measurements, the mean absolute error was 0.33 eV (29% of the mean size) in rev-vdW-DF2, 0.49 (43%) in r²SCAN+rVV10, 0.33 (29%) in optB88-vdW and 0.29 (25%) in RPBE. In rev-vdW-DF2, all of them were too strong. RPBE's error is mostly that of NH₃ and two alkanes, which it binds too weakly or not at all. In rev-vdW-DF2, 7 differences between them of over 0.2 eV (0.61 on average) were 25% off, and 100% had the right sign. So rev-vdW-DF2 missed our pass mark (0.2 eV and 25%, with differences under 50% off and 85% right in sign). Trends between faces are barely tested. No measured case had a halogen, a precursor or a large ligand, or was on Mo or a compound.", "Against the 7 densest layers seen in vacuum on Ru and Rh, the mean absolute error was 0.10 of a layer (17% of the mean size) in rev-vdW-DF2, 0.14 (23%) in r²SCAN+rVV10, 0.10 (17%) in optB88-vdW and 0.08 (14%) in RPBE. Ours end where one more molecule binds by under 30 kT, partly at assumed temperatures, and Cl's and Br's were 56% and 31% too dense in rev-vdW-DF2, though slow sticking may limit the measured ones. Against 2 measured falls of binding with coverage on Ru, the mean absolute error was 0.18 eV (41% of the mean size) in rev-vdW-DF2, 0.15 (34%) in r²SCAN+rVV10, 0.18 (40%) in optB88-vdW and 0.07 (16%) in RPBE. So rev-vdW-DF2 met our pass mark (20% in the layers, and 0.2 eV and 50% in the falls). No measured case was of a large ligand, or on Mo or a compound.", "For 42 random fragments and faces, a search twice as long from another seed differed by 0.010 eV a copy on average over 216 counts (4% of their mean change with coverage), and 0.24 at worst, where no atom of the slab had moved by over 0.8 Å. Where one had, it was 0.037 eV a copy on average over 69 counts (11% of their mean change with coverage), and 0.23 at worst.", "In 54 random cases with no spin in the narrower cells, VASP's r²SCAN+rVV10 gave the changes in a copy's mean energy with coverage within 0.011 eV of this program's on average (2.4% of their mean size), and 0.05 eV at worst."], "search": "At each count the learned potential PET-MAD began 48 to 96 relaxations, of ordered and random arrangements and of changes to the lowest. Another learned potential also ranked the lowest, with short anneals. DFT relaxed up to 5 of each count, and a lower one may exist.", "reaction": "CO(g) → CO*", "how_to_read": "A further copy's energy is the mean for those added since the row before. Structures have z from the clean slab's highest atom. Only the last listed copy vibrates, with everything else still, and it needn't be a typical one.", "clean_face_in_rev-vdW-DF2": {"sides_Å": [[10.99, 0.0], [-3.66, 10.36]], "repeats_of_its_smallest_cell": 16, "work_function_eV": 5.02, "highest_atoms_Å": "W 0.00 0.00 -2.17; W -0.92 2.59 -2.17; W -1.83 5.18 -2.17; W -2.75 7.77 -2.17; W 2.75 0.00 -2.17; W 1.83 2.59 -2.17; W 0.92 5.18 -2.17; W 0.00 7.77 -2.17; W 5.49 0.00 -2.17; W 4.58 2.59 -2.17; W 3.66 5.18 -2.17; W 2.75 7.77 -2.17; W 8.24 0.00 -2.17; W 7.32 2.59 -2.17; W 6.41 5.18 -2.17; W 5.49 7.77 -2.17; W 0.92 1.30 0.00; W 0.00 3.88 0.00; W -0.92 6.47 0.00; W -1.83 9.06 0.00; W 3.66 1.30 0.00; W 2.75 3.88 0.00; W 1.83 6.47 0.00; W 0.92 9.06 0.00; W 6.41 1.29 0.00; W 5.49 3.89 0.00; W 4.58 6.47 0.00; W 3.66 9.06 0.00; W 9.16 1.29 0.00; W 8.24 3.88 0.00; W 7.32 6.47 0.00; W 6.41 9.06 0.00"}, "layers": [{"copies": 1, "per_nm²": 0.9, "each_further_copy_eV": {"rev-vdW-DF2": -2.05, "r²SCAN+rVV10": -2.33, "optB88-vdW": -1.95, "RPBE": -1.52, "range": "0.81 eV, 41% of their mean size (0.38 eV without RPBE)", "signs": "agree"}, "in_rev-vdW-DF2": {"copies_by_their_bonds": {"C to 2 W; O to 1 W": 1}, "bonds_to_the_slab_Å": {"C–W": "2.00 to 2.22", "O–W": "2.23"}, "mean_bader_charge_e": -1.06, "work_function_eV": 5.18, "largest_move_of_a_slab_atom_Å": 0.09, "the_last_copy's_wavenumbers_cm-1": "76 210 313 409 481 1396", "structure_Å": "C 9.23 5.28 1.46; O 8.64 4.44 2.19"}}, {"copies": 4, "per_nm²": 3.5, "each_further_copy_eV": {"rev-vdW-DF2": -2.12, "r²SCAN+rVV10": -2.36, "optB88-vdW": -2.02, "RPBE": -1.52, "range": "0.84 eV, 42% of their mean size (0.34 eV without RPBE)", "signs": "agree"}, "mean_of_all_copies_eV": {"rev-vdW-DF2": -2.1, "r²SCAN+rVV10": -2.35, "optB88-vdW": -2.01, "RPBE": -1.52}, "in_rev-vdW-DF2": {"copies_by_their_bonds": {"C to 3 W; O to 1 W": 2, "C to 3 W; O to 2 W": 1, "C to 2 W; O to 1 W": 1}, "bonds_to_the_slab_Å": {"C–W": "1.97 to 2.66", "O–W": "2.20 to 2.37"}, "to_the_nearest_other_copy_Å": "3.80 to 4.72", "mean_bader_charge_e": -1.09, "work_function_eV": 5.58, "largest_move_of_a_slab_atom_Å": 0.1, "the_last_copy_is_bonded": "C to 3 W; O to 1 W", "the_last_copy's_wavenumbers_cm-1": "71 230 309 416 487 1375", "structure_Å": "C -0.22 8.18 1.37; O -1.31 7.73 1.90; C 5.38 7.64 1.45; O 5.97 8.50 2.17; C 7.36 2.71 1.46; O 6.74 1.87 2.17; C 1.87 2.73 1.44; O 1.23 1.90 2.16"}}, {"copies": 6, "per_nm²": 5.3, "each_further_copy_eV": {"rev-vdW-DF2": -1.86, "r²SCAN+rVV10": -2.03, "optB88-vdW": -1.85, "RPBE": -1.52, "range": "0.51 eV, 28% of their mean size (0.18 eV without RPBE)", "signs": "agree"}, "mean_of_all_copies_eV": {"rev-vdW-DF2": -2.02, "r²SCAN+rVV10": -2.24, "optB88-vdW": -1.95, "RPBE": -1.52}, "in_rev-vdW-DF2": {"copies_by_their_bonds": {"C to 3 W; O to 1 W": 2, "C to 1 W": 2, "C to 2 W; O to 1 W": 1, "C to 2 W": 1}, "bonds_to_the_slab_Å": {"C–W": "1.99 to 2.67", "O–W": "2.20 to 2.24"}, "to_the_nearest_other_copy_Å": "3.03 to 3.26", "mean_bader_charge_e": -0.72, "work_function_eV": 5.96, "largest_move_of_a_slab_atom_Å": 0.09, "the_last_copy_is_bonded": "C to 1 W", "the_last_copy's_wavenumbers_cm-1": "50 57 379 396 402 1960", "structure_Å": "C 8.31 7.87 1.47; O 7.68 7.02 2.17; C 7.15 2.55 1.48; O 7.72 3.41 2.19; C -0.55 4.73 1.85; O -0.76 5.13 2.93; C 0.12 1.60 1.93; O -0.28 1.68 3.02; C 2.77 7.91 1.47; O 2.11 7.11 2.19; C 2.59 3.95 2.10; O 2.51 3.98 3.25"}}, {"copies": 8, "per_nm²": 7.0, "each_further_copy_eV": {"rev-vdW-DF2": -1.91, "r²SCAN+rVV10": -2.06, "optB88-vdW": -1.88, "RPBE": -1.43, "range": "0.63 eV, 35% of their mean size (0.18 eV without RPBE)", "signs": "agree"}, "mean_of_all_copies_eV": {"rev-vdW-DF2": -1.99, "r²SCAN+rVV10": -2.2, "optB88-vdW": -1.94, "RPBE": -1.5}, "in_rev-vdW-DF2": {"copies_by_their_bonds": {"C to 1 W": 5, "C to 3 W; O to 1 W": 3}, "bonds_to_the_slab_Å": {"C–W": "1.99 to 2.62", "O–W": "2.23 to 2.25"}, "to_the_nearest_other_copy_Å": "2.99 to 3.30", "mean_bader_charge_e": -0.61, "work_function_eV": 6.15, "largest_move_of_a_slab_atom_Å": 0.1, "the_last_copy_is_bonded": "C to 1 W", "the_last_copy's_wavenumbers_cm-1": "47 77 351 406 434 1915", "structure_Å": "C 8.48 7.77 1.48; O 8.00 6.84 2.17; C 7.16 2.53 1.48; O 7.75 3.38 2.19; C -0.47 4.51 1.98; O -0.64 4.82 3.08; C 5.15 5.87 1.97; O 5.37 5.59 3.07; C 1.18 1.05 2.06; O 1.29 0.95 3.21; C 2.66 7.98 1.47; O 1.92 7.24 2.17; C 2.67 3.90 2.10; O 2.64 3.92 3.25; C 5.77 9.52 1.97; O 5.51 9.74 3.08"}}, {"copies": 10, "per_nm²": 8.8, "each_further_copy_eV": {"rev-vdW-DF2": -1.84, "r²SCAN+rVV10": -1.93, "optB88-vdW": -1.87, "RPBE": -1.44, "range": "0.49 eV, 28% of their mean size (0.09 eV without RPBE)", "signs": "agree"}, "mean_of_all_copies_eV": {"rev-vdW-DF2": -1.96, "r²SCAN+rVV10": -2.14, "optB88-vdW": -1.92, "RPBE": -1.48}, "in_rev-vdW-DF2": {"copies_by_their_bonds": {"C to 1 W": 6, "C to 2 W": 3, "C to 2 W; O to 1 W": 1}, "bonds_to_the_slab_Å": {"C–W": "2.00 to 2.66", "O–W": "2.22"}, "to_the_nearest_other_copy_Å": "2.98 to 3.24", "mean_bader_charge_e": -0.46, "work_function_eV": 6.44, "largest_move_of_a_slab_atom_Å": 0.12, "the_last_copy_is_bonded": "C to 1 W", "the_last_copy's_wavenumbers_cm-1": "51 80 370 402 408 1958", "structure_Å": "C 0.38 1.74 1.98; O 0.18 1.96 3.10; C -1.51 9.46 2.10; O -1.37 9.62 3.24; C 4.56 6.43 2.08; O 4.55 6.41 3.23; C 1.81 8.68 1.85; O 2.24 8.53 2.93; C 8.17 1.61 1.84; O 7.69 1.65 2.91; C -0.77 6.45 2.08; O -0.70 6.45 3.23; C 4.65 2.68 1.50; O 4.13 1.77 2.21; C 2.02 4.46 1.89; O 1.70 4.70 2.99; C 7.65 4.62 1.87; O 7.38 4.98 2.95; C 6.23 9.21 2.09; O 6.14 9.28 3.24"}}, {"copies": 12, "per_nm²": 10.5, "each_further_copy_eV": {"rev-vdW-DF2": -1.91, "r²SCAN+rVV10": -2.06, "optB88-vdW": -1.9, "RPBE": -1.27, "range": "0.79 eV, 44% of their mean size (0.16 eV without RPBE)", "signs": "agree"}, "mean_of_all_copies_eV": {"rev-vdW-DF2": -1.95, "r²SCAN+rVV10": -2.13, "optB88-vdW": -1.92, "RPBE": -1.45}, "in_rev-vdW-DF2": {"copies_by_their_bonds": {"C to 1 W": 8, "C to 3 W": 4}, "bonds_to_the_slab_Å": {"C–W": "2.02 to 2.68"}, "to_the_nearest_other_copy_Å": "3.08 to 3.13", "mean_bader_charge_e": -0.4, "work_function_eV": 6.69, "largest_move_of_a_slab_atom_Å": 0.09, "the_last_copy_is_bonded": "C to 3 W", "the_last_copy's_wavenumbers_cm-1": "98 110 371 426 437 1838", "structure_Å": "C 6.35 1.33 2.10; O 6.31 1.35 3.25; C 3.73 7.07 1.79; O 3.37 7.33 2.87; C 0.07 1.89 1.79; O -0.30 2.15 2.87; C -2.36 9.43 2.02; O -2.53 9.55 3.16; C 0.85 9.10 2.10; O 0.82 9.12 3.25; C 8.18 3.92 2.10; O 8.14 3.94 3.25; C -0.98 6.51 2.10; O -1.01 6.53 3.25; C 3.14 1.66 2.02; O 2.96 1.78 3.16; C 4.97 4.25 2.02; O 4.79 4.37 3.16; C 1.90 4.48 1.79; O 1.53 4.74 2.87; C 6.80 6.84 2.02; O 6.62 6.96 3.16; C 5.56 9.66 1.79; O 5.20 9.92 2.87"}}, {"copies": 16, "per_nm²": 14.1, "each_further_copy_eV": {"rev-vdW-DF2": -1.28, "r²SCAN+rVV10": -1.5, "optB88-vdW": -1.18, "RPBE": -0.31, "range": "1.19 eV, 111% of their mean size (0.32 eV without RPBE)", "signs": "agree"}, "mean_of_all_copies_eV": {"rev-vdW-DF2": -1.79, "r²SCAN+rVV10": -1.97, "optB88-vdW": -1.73, "RPBE": -1.16}, "in_rev-vdW-DF2": {"copies_by_their_bonds": {"C to 1 W": 16}, "bonds_to_the_slab_Å": {"C–W": "2.03"}, "to_the_nearest_other_copy_Å": "2.75", "mean_bader_charge_e": -0.39, "work_function_eV": 7.14, "largest_move_of_a_slab_atom_Å": 0.07, "the_last_copy's_wavenumbers_cm-1": "168 217 368 440 502 1928", "structure_Å": "C 5.76 9.52 1.93; O 5.61 9.63 3.07; C 0.27 9.52 1.93; O 0.12 9.63 3.07; C 1.18 6.93 1.93; O 1.03 7.04 3.07; C 8.51 1.75 1.93; O 8.36 1.86 3.07; C 6.68 6.93 1.93; O 6.53 7.04 3.07; C 3.02 1.75 1.93; O 2.87 1.86 3.07; C -1.56 6.93 1.93; O -1.71 7.04 3.07; C 7.59 4.34 1.93; O 7.44 4.45 3.07; C 2.10 4.34 1.93; O 1.95 4.45 3.07; C 4.85 4.34 1.93; O 4.69 4.45 3.07; C -2.48 9.52 1.93; O -2.63 9.63 3.07; C -0.65 4.34 1.93; O -0.80 4.45 3.07; C 0.27 1.75 1.93; O 0.12 1.86 3.07; C 3.93 6.93 1.93; O 3.78 7.04 3.07; C 3.01 9.52 1.93; O 2.86 9.63 3.07; C 5.76 1.75 1.93; O 5.61 1.86 3.07"}}, {"copies": 18, "per_nm²": 15.8, "each_further_copy_eV": {"rev-vdW-DF2": 1.83, "r²SCAN+rVV10": 1.84, "optB88-vdW": 1.99, "RPBE": 3.03, "range": "1.20 eV, 55% of their mean size (0.16 eV without RPBE)", "signs": "agree"}, "mean_of_all_copies_eV": {"rev-vdW-DF2": -1.38, "r²SCAN+rVV10": -1.55, "optB88-vdW": -1.32, "RPBE": -0.7}, "in_rev-vdW-DF2": {"copies_by_their_bonds": {"C to 2 W": 12, "C to 1 W": 6}, "bonds_to_the_slab_Å": {"C–W": "2.03 to 2.62"}, "to_the_nearest_other_copy_Å": "2.27 to 2.58", "mean_bader_charge_e": -0.37, "work_function_eV": 6.92, "largest_move_of_a_slab_atom_Å": 0.11, "the_last_copy_is_bonded": "C to 2 W", "the_last_copy's_wavenumbers_cm-1": "232 307 385 453 519 1932", "structure_Å": "C 11.20 2.98 1.90; O 11.23 2.85 3.05; C 6.33 1.65 2.08; O 6.29 1.71 3.23; C 5.31 4.10 2.09; O 5.25 4.19 3.24; C 8.22 6.11 1.85; O 8.33 6.08 3.01; C 6.44 -0.92 1.86; O 6.34 -0.89 3.01; C 3.44 2.20 1.90; O 3.42 2.33 3.05; C 1.27 7.26 1.88; O 1.16 7.43 3.02; C 9.33 1.09 2.09; O 9.39 1.00 3.24; C 4.09 -0.26 1.84; O 3.99 -0.14 3.00; C 2.32 4.51 1.96; O 2.20 4.65 3.10; C 10.57 5.45 1.84; O 10.67 5.32 3.00; C 5.99 6.53 1.78; O 5.98 6.59 2.95; C 3.67 6.69 1.88; O 3.57 6.77 3.03; C 1.34 0.68 1.96; O 1.46 0.53 3.10; C 8.32 3.54 2.08; O 8.35 3.48 3.23; C 5.01 9.01 1.78; O 5.01 8.95 2.95; C 7.33 8.85 1.87; O 7.43 8.77 3.02; C -1.27 8.29 1.88; O -1.15 8.12 3.02"}}, {"copies": 20, "per_nm²": 17.6, "each_further_copy_eV": {"rev-vdW-DF2": 1.52, "r²SCAN+rVV10": 1.47, "optB88-vdW": 1.79, "RPBE": 2.85, "range": "1.38 eV, 72% of their mean size (0.32 eV without RPBE)", "signs": "agree"}, "mean_of_all_copies_eV": {"rev-vdW-DF2": -1.09, "r²SCAN+rVV10": -1.25, "optB88-vdW": -1.01, "RPBE": -0.34}, "in_rev-vdW-DF2": {"copies_by_their_bonds": {"C to 2 W": 20}, "bonds_to_the_slab_Å": {"C–W": "2.03 to 2.57"}, "to_the_nearest_other_copy_Å": "2.32 to 2.41", "mean_bader_charge_e": -0.4, "work_function_eV": 7.11, "largest_move_of_a_slab_atom_Å": 0.1, "the_last_copy's_wavenumbers_cm-1": "268 329 390 456 522 1922", "structure_Å": "C 5.86 9.95 1.85; O 5.75 10.10 3.00; C 1.82 8.66 1.84; O 1.92 8.56 3.00; C 2.74 6.07 1.84; O 2.84 5.97 3.00; C 6.77 7.36 1.85; O 6.67 7.51 3.00; C 5.13 5.59 1.85; O 5.23 5.43 3.00; C 6.96 0.41 1.85; O 7.06 0.25 3.00; C 0.46 6.47 1.78; O 0.46 6.47 2.95; C -2.74 9.46 1.85; O -2.84 9.56 3.00; C 8.61 2.18 1.85; O 8.50 2.33 3.00; C 4.57 0.89 1.84; O 4.67 0.79 3.00; C 3.65 3.48 1.84; O 3.75 3.38 3.00; C 7.69 4.77 1.85; O 7.58 4.92 3.00; C -0.46 9.06 1.78; O -0.46 9.06 2.95; C 0.01 1.70 1.85; O -0.09 1.79 3.00; C -1.82 6.87 1.85; O -1.92 6.97 3.00; C 1.37 3.88 1.78; O 1.37 3.88 2.95; C 6.04 3.00 1.85; O 6.15 2.84 2.99; C 2.29 1.29 1.78; O 2.29 1.29 2.95; C -0.91 4.28 1.85; O -1.01 4.38 3.00; C 4.21 8.18 1.85; O 4.32 8.02 3.00"}}, {"copies": 21, "per_nm²": 18.4, "each_further_copy_eV": {"rev-vdW-DF2": 3.24, "r²SCAN+rVV10": 3.31, "optB88-vdW": 3.29, "RPBE": 4.39, "range": "1.15 eV, 32% of their mean size (0.07 eV without RPBE)", "signs": "agree"}, "mean_of_all_copies_eV": {"rev-vdW-DF2": -0.89, "r²SCAN+rVV10": -1.03, "optB88-vdW": -0.8, "RPBE": -0.12}, "in_rev-vdW-DF2": {"copies_by_their_bonds": {"C to 1 W": 14, "C to 2 W": 5, "C to 3 W": 2}, "bonds_to_the_slab_Å": {"C–W": "2.02 to 2.36"}, "to_the_nearest_other_copy_Å": "2.33 to 2.44", "mean_bader_charge_e": -0.37, "work_function_eV": 6.98, "largest_move_of_a_slab_atom_Å": 0.14, "the_last_copy_is_bonded": "C to 1 W", "the_last_copy's_wavenumbers_cm-1": "294 341 385 499 531 1972", "structure_Å": "C 2.15 0.42 1.62; O 2.21 0.38 2.80; C 6.68 2.17 1.95; O 6.78 2.36 3.08; C 6.66 -0.17 1.77; O 6.60 -0.19 2.94; C 2.52 2.99 1.94; O 2.41 2.79 3.07; C -1.60 8.36 1.98; O -1.58 8.25 3.13; C 2.77 7.75 1.64; O 2.77 7.75 2.81; C 0.22 1.79 1.88; O 0.14 1.85 3.03; C 7.04 4.73 1.63; O 6.98 4.78 2.81; C 8.93 0.94 2.07; O 8.85 0.82 3.21; C 2.53 5.31 1.76; O 2.59 5.34 2.93; C 4.84 6.29 2.07; O 4.89 6.26 3.21; C 0.55 6.72 1.77; O 0.55 6.79 2.94; C 7.18 9.58 1.94; O 7.33 9.74 3.07; C 8.97 3.37 1.85; O 9.06 3.31 3.01; C 0.26 4.22 2.07; O 0.35 4.33 3.21; C 4.99 8.80 1.76; O 4.98 8.72 2.93; C -1.65 5.93 1.95; O -1.79 5.77 3.08; C 7.13 7.15 1.99; O 7.11 7.27 3.14; C 4.79 3.85 1.99; O 4.68 3.83 3.14; C 0.69 9.22 2.07; O 0.65 9.26 3.21; C 4.40 1.31 1.98; O 4.51 1.33 3.13"}}], "denser_layers": "The search stopped once further copies bound over 3.5 eV more weakly than a lone one on PET-MAD. Beyond 16 in the cell further copies are unbound against CO(g) in every method, so those rows are forced packings. A real layer may saturate well before that.", "unevenness": "In rev-vdW-DF2 these counts lie above patches of a thinner and a denser layer: 18 (0.31 eV a cell). Either the copies gather into islands, or the cell or the search missed a lower arrangement.", "lower_structures": ["In rev-vdW-DF2, with 21 in the cell, a start in which one of the slab's atoms left its site ended 9.42 eV a cell lower, so that layer is at best metastable."], "whether_the_methods_agree_on_further_copies": {"margin_eV": 0.05, "on_each_member's_sign": {"agree": 10, "disagree": 0}, "on_each_pair's_order": {"agree": 35, "disagree": 3, "too_close_to_tell": 7}}, "run_times": ["a search for a fragment's layers with the learned potential PET-MAD (112 atoms): 4,494 s on 16 vCPUs (Intel Xeon).", "anneals by molecular dynamics, and relaxations with a learned potential, and not DFT, 10 runs (66 to 106 atoms): 89 to 197 s each on one shared H100.", "relaxations with a learned potential, and not DFT, 10 runs (66 to 106 atoms): 2 to 3 s each on one shared H100.", "rev-vdW-DF2 relaxation of a slab in our DFT code, 42 runs (64 to 106 atoms): 78 to 1,221 s each on 16 vCPUs (AMD EPYC, Intel Xeon).", "rev-vdW-DF2 single point on a slab in our DFT code, with a search for lower electronic states, 12 runs (64 to 106 atoms): 35 to 845 s each on 16 vCPUs (AMD EPYC, Intel Xeon).", "r²SCAN+rVV10 single point on a slab in our DFT code, with a search for lower electronic states, 11 runs (64 to 106 atoms): 123 to 501 s each on 16 vCPUs (AMD EPYC, Intel Xeon).", "optB88-vdW single point on a slab in our DFT code, with a search for lower electronic states, 11 runs (64 to 106 atoms): 48 to 184 s each on 16 vCPUs (AMD EPYC, Intel Xeon).", "RPBE single point on a slab in our DFT code, with a search for lower electronic states, 11 runs (64 to 106 atoms): 32 to 153 s each on 16 vCPUs (AMD EPYC, Intel Xeon).", "rev-vdW-DF2 force constants of an adsorbate by finite differences in our DFT code, 10 runs (66 to 106 atoms): 270 to 795 s each on 16 vCPUs (AMD EPYC, Intel Xeon)."]}